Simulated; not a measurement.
{"formula": "ZrRuTe", "space_group": "F-43m", "property": "electronic permittivity and Born charges", "method": {"name": "HSE06 perturbation theory, with the ions held, on the structure from r²SCAN", "program": "dft", "known_error": "In our tests of HSE06 on 19 crystals without moments, the electronic permittivity was typically 2% from the measured one, and at worst 35% too low."}, "notes": ["The indices and the reflectance, at normal incidence, hold well below the gap and above the vibrations, and the polarisability is by Clausius and Mossotti's relation.", "The structure's stability wasn't tested in HSE06.", "The values leave out spin–orbit coupling.", "The remaining notes are on the crystal's structure and ground state.", "The gap in r²SCAN is typically 20 to 30% too narrow, by our tests."], "caution": "Some of these results are doubtful; see the notes after them.", "values": {"electronic_permittivity": 14.5, "refractive_index": 3.8, "principal_refractive_indices": [3.803, 3.803, 3.803], "birefringence": 0.0, "reflectance_below_the_gap": 0.341, "electronic_polarisability_Å3_per_formula_unit": 12.2, "electronic_permittivity_tensor": [[14.5, 0, 0], [0, 14.5, 0], [0, 0, 14.5]], "born_charges_e": [{"site": "Zr", "mean": 3.66}, {"site": "Ru", "mean": -6.03}, {"site": "Te", "mean": 2.37}]}, "structure": {"cell": {"a": 6.292}, "sites": [["Zr", "4a", 0, 0, 0], ["Ru", "4c", 0.25, 0.25, 0.25], ["Te", "4b", 0.5, 0.5, 0.5]], "relaxed_in": "r²SCAN", "starting_structure": "a calculated one from the Open Quantum Materials Database"}, "ground_state": {"method": "r²SCAN", "program": "dft", "energy_above_hull_meV_per_atom": 0, "magnetic_order": "none"}, "notes_on_the_results": {"notes": ["Where the gap without exact exchange is narrow or closed, as it is here, HSE06's electronic permittivity can be far off."]}, "run_times": {"this_property": ["HSE06 single point (3 atoms, 5×5×5 k-mesh): 8 s on 16 vCPUs (AMD EPYC).", "HSE06 DFPT permittivity and Born charges with their ground state (3 atoms, 5×5×5 k-mesh, further k-points of its own for the field's response): 19 s on 16 vCPUs (AMD EPYC).", "Together these used 7.2 vCPU-minutes."]}}